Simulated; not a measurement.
{"formula": "Cr2Sb3", "space_group": "C2/m", "property": "Mössbauer parameters", "of": {"nucleus": "121Sb"}, "method": {"name": "r²SCAN", "program": "dft", "known_error": "In our tests its isomer shifts missed 16 measured ones by 0.5 mm/s on average, and its quadrupole couplings missed 83 measured ones of various elements, three of them Sb's, by 10% in the median."}, "notes": ["The parameters are for atoms at rest. Velocities are for the γ ray of 37.13 keV. The coupling is eQVzz, for the ground level's tabulated quadrupole moment Q of −543 mb (Stone, IAEA, INDC(NDS)-0833, 2021). A site's number counts its element's sites in the structure's order.", "The hyperfine field rests on the calculated magnetic order, leaves out its orbital and dipolar parts, and isn't given as a value. At Sb in Pd₂MnSb it was 15% too large (Phys. Rev. C 13, OSTI 7362589).", "The isomer shift is against InSb, from the density at the nucleus by a straight line that is fitted to the measured shifts of 16 sites. In our tests that line put InSb itself at +0.47 mm/s, and not at zero. How well it ranks similar crystals hasn't been tested.", "Spin–orbit coupling is left out, which can move the gradients at and beside Sb. In our tests it moved some heavy elements' by next to nothing, and Bi's in Bi₂Se₃ by over half.", "The gradients are those of the magnetic state, whose order, uneven filling of the orbitals or slight distortion can give a site a gradient or an asymmetry that the structure's symmetry forbids.", "Where the asymmetry is near 1, the signs and Vzz's axis say little.", "The remaining notes are on the crystal's structure and ground state.", "r²SCAN puts the magnetic metals Cr, Fe and Co too low in energy beside many of their compounds, so one that has been made can seem unstable, most of all where that element is among its competing phases.", "r²SCAN can give a metal moments that are too large, or that the real one lacks, and can choose the wrong order.", "r²SCAN's large moments on Cr made several metals' volumes over 5% too large in our tests."], "caution": "Some of these results are doubtful; see the notes after them.", "structure": {"cell": {"a": 13.386, "b": 4.084, "c": 9.261, "beta": 113.66}, "sites": [["Cr", "4i", 0.1105, 0, 0.3304], ["Cr", "4i", 0.2376, 0, 0.126], ["Sb", "4i", 0.1116, 0, 0.8059], ["Sb", "4i", 0.3372, 0, 0.4514], ["Sb", "4i", 0.3984, 0, 0.8698]], "relaxed_in": "r²SCAN", "starting_structure": "a guess, made by putting other elements into a known structure and scaling its cell"}, "values": {"sites": {"Sb1": {"isomer_shift_mm_per_s": -0.46, "quadrupole_coupling_mm_per_s": 9.79, "Vzz_1e21_V_per_m2": 22.3, "asymmetry": 0.98, "contact_hyperfine_field_T": null}, "Sb2": {"isomer_shift_mm_per_s": -0.82, "quadrupole_coupling_mm_per_s": -9.14, "Vzz_1e21_V_per_m2": 20.8, "asymmetry": 0.47, "Vzz_axis": "at 61° to its shortest bond (to Cr)", "contact_hyperfine_field_T": null}, "Sb3": {"isomer_shift_mm_per_s": -0.17, "quadrupole_coupling_mm_per_s": -7.32, "Vzz_1e21_V_per_m2": 16.7, "asymmetry": 0.8, "Vzz_axis": "towards a neighbouring Sb", "contact_hyperfine_field_T": null}}, "mean_isomer_shift_mm_per_s": -0.48}, "ground_state": {"method": "r²SCAN", "program": "dft", "energy_above_hull_meV_per_atom": 115, "magnetic_order": "antiferromagnetic"}, "notes_on_the_results": {"notes": ["At Sb1 the asymmetry is so near 1 that the quadrupole coupling and Vzz have no sign.", "At Sb1 the calculation gives a contact hyperfine field of size 14.0 T.", "At Sb2 the calculation gives a contact hyperfine field of size 10.4 T.", "At Sb3 the calculation gives a contact hyperfine field of size 6.5 T.", "By Löwdin's projections, Sb1's valence shell holds 1.70 s and 3.54 p electrons, of which the p orbital along the axis of Vzz holds 1.33 electrons, and the two across it 1.10 each on average; Sb2's valence shell holds 1.71 s and 3.49 p electrons, of which the p orbital along the axis of Vzz holds 1.03 electrons, and the two across it 1.23 each on average; Sb3's valence shell holds 1.65 s and 3.50 p electrons, of which the p orbital along the axis of Vzz holds 1.02 electrons, and the two across it 1.24 each on average. These counts move charge from anions to cations, so they compare only between sites with like neighbours, and to about 0.03 electron. In our tests such counts followed large changes of a gradient, but not always those of about 10%. In a few test crystals an s electron was worth about −19 mm/s of shift, and a p electron +1.", "The remaining notes are on the crystal's structure and ground state.", "The crystal's relaxation moved far from the starting structure."]}, "run_times": {"this_property": ["r²SCAN single point with electric field gradients, 2 runs (20 atoms, spin-polarised): 58 s (192 k-points) and 1.7 min (384 k-points) on 16 vCPUs (AMD EPYC).", "r²SCAN single point (20 atoms, 192 k-points, spin-polarised): 75 s on 16 vCPUs (AMD EPYC).", "Together these used 63 vCPU-minutes."]}}